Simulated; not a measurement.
{"formula": "PrY3S6", "space_group": "P2_1/m", "property": "electric field gradients and quadrupole couplings", "method": {"name": "r²SCAN", "program": "our DFT code", "known_error": "In our tests on 74 crystals, 83 quadrupole couplings of various elements lay typically 10% from the measured ones, and within 25% four times in five, though small ones can be far off."}, "notes": ["The gradients are for atoms at rest. Vzz is the tensor's principal value of largest size. A coupling is the size of eQVzz/h, for the isotope's tabulated quadrupole moment Q (Stone, IAEA, INDC(NDS)-0833, 2021). A site's number counts its element's sites in the structure's order.", "Any hyperfine field from the 4f moments of Pr is left out.", "The remaining notes are on the crystal's structure and ground state.", "Pr is calculated as trivalent, with its 4f electrons held in the core, so their moment and levels are left out. Its PAW file is pslibrary's, regenerated with an added f projector that was set by agreement with VASP.", "The gap in r²SCAN is typically 20 to 30% too narrow, by our tests."], "caution": "Some of these results are doubtful; see the notes after them.", "values": {"sites": {"Pr": {"Vzz_1e21_V_per_m2": null}, "Y1": {"Vzz_1e21_V_per_m2": 2.71, "asymmetry": 0.41}, "Y2": {"Vzz_1e21_V_per_m2": 3.12, "asymmetry": 0.84}, "Y3": {"Vzz_1e21_V_per_m2": -3.69, "asymmetry": 0.09}, "S1": {"Vzz_1e21_V_per_m2": -3.0, "asymmetry": 0.07, "Vzz_axis": "towards a neighbouring Pr", "isotope": "33S", "quadrupole_coupling_size_MHz": 5.04, "highest_NQR_line_MHz": 2.52}, "S2": {"Vzz_1e21_V_per_m2": 0.68, "asymmetry": 0.82, "Vzz_axis": "at 57° to its shortest bond (to Y)", "isotope": "33S", "quadrupole_coupling_size_MHz": 1.14, "highest_NQR_line_MHz": 0.629}, "S3": {"Vzz_1e21_V_per_m2": 0.98, "asymmetry": 0.04, "Vzz_axis": "at 81° to its shortest bond (to Y)", "isotope": "33S", "quadrupole_coupling_size_MHz": 1.65, "highest_NQR_line_MHz": 0.825}, "S4": {"Vzz_1e21_V_per_m2": -2.44, "asymmetry": 0.33, "Vzz_axis": "along c (towards a neighbouring Y)", "isotope": "33S", "quadrupole_coupling_size_MHz": 4.09, "highest_NQR_line_MHz": 2.08}, "S5": {"Vzz_1e21_V_per_m2": -1.63, "asymmetry": 0.86, "Vzz_axis": "along b", "isotope": "33S", "quadrupole_coupling_size_MHz": 2.74, "highest_NQR_line_MHz": 1.53}, "S6": {"Vzz_1e21_V_per_m2": -3.54, "asymmetry": 0.1, "Vzz_axis": "along a (towards a neighbouring Y)", "isotope": "33S", "quadrupole_coupling_size_MHz": 5.94, "highest_NQR_line_MHz": 2.97}}}, "structure": {"cell": {"a": 11.1, "b": 4.003, "c": 11.376, "beta": 108.72}, "sites": [["Pr", "2e", 0.0493, 0.25, 0.1947], ["Y", "2e", 0.1616, 0.25, 0.5867], ["Y", "2e", 0.441, 0.25, 0.3325], ["Y", "2e", 0.6803, 0.25, 0.0023], ["S", "2e", 0.118, 0.25, 0.963], ["S", "2e", 0.3951, 0.25, 0.5587], ["S", "2e", 0.4774, 0.25, 0.1114], ["S", "2e", 0.7348, 0.25, 0.7722], ["S", "2e", 0.8037, 0.25, 0.2515], ["S", "2e", 0.9181, 0.25, 0.5937]], "relaxed_in": "r²SCAN", "starting_structure": "a calculated one from the Materials Project"}, "ground_state": {"method": "r²SCAN", "program": "our DFT code", "energy_above_hull_meV_per_atom": 0, "magnetic_order_without_4f_moments": "none"}, "notes_on_the_results": {"notes": ["In 10²¹ V/m², Vzz comes out as −3.08 (asymmetry 0.61) at Pr. That isn't given as a value, since the 4f electrons are frozen as a round shell, which leaves out their own gradient.", "By Löwdin's projections, S1's p orbital along the axis of Vzz holds 1.64 electrons, and the two across it 1.59 each on average; S4's p orbital along the axis of Vzz holds 1.65 electrons, and the two across it 1.60 each on average; S6's p orbital along the axis of Vzz holds 1.66 electrons, and the two across it 1.59 each on average. These counts move charge from anions to cations, so they compare only between sites with like neighbours, and to about 0.03 electron. So small an imbalance says little about the gradient.", "Where the asymmetry is near 1, Vzz's sign and axis say little."]}, "run_times": {"this_property": ["Our DFT code, r²SCAN single point with electric field gradients (20 atoms, 84 k-points): 7 s on 16 vCPUs (AMD EPYC).", "Our DFT code, r²SCAN single point (20 atoms, 84 k-points): 12 s on 16 vCPUs (AMD EPYC).", "Together these used 5.1 vCPU-minutes."]}}